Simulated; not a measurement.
{"formula": "Re4Si7", "space_group": "Cm", "property": "plasma frequency and Fermi velocity", "method": {"name": "r²SCAN", "program": "The DFT code and BoltzTraP2 26.3.1", "known_error": "In our tests on 28 metals, its plasma frequencies missed the measured ones by 13% in the median and were mostly too high, most of all in the magnets Fe and FeSn, at 1.7 and 2.6 times the measured."}, "caution": "Some of these results are doubtful; see the notes after them.", "values": {"plasma_frequency_eV": null, "rms_fermi_velocity_1e5_m_per_s": null, "resistivity_times_mean_free_path_1e-16_ohm_m2": null}, "structure": {"cell": {"a": 23.149, "b": 3.141, "c": 8.287, "beta": 92.82}, "sites": [["Re", "2a", 0, 0, 0], ["Re", "2a", 0.1161, 0, 0.8585], ["Re", "2a", 0.2455, 0, 0.7395], ["Re", "2a", 0.3711, 0, 0.6078], ["Re", "2a", 0.4972, 0, 0.4774], ["Re", "2a", 0.6223, 0, 0.3676], ["Re", "2a", 0.7462, 0, 0.2566], ["Re", "2a", 0.8706, 0, 0.1137], ["Si", "2a", 0.0381, 0, 0.2838], ["Si", "2a", 0.0774, 0, 0.5743], ["Si", "2a", 0.1728, 0, 0.1298], ["Si", "2a", 0.2035, 0, 0.4497], ["Si", "2a", 0.3287, 0, 0.3127], ["Si", "2a", 0.3414, 0, 0.8926], ["Si", "2a", 0.4528, 0, 0.1852], ["Si", "2a", 0.5301, 0, 0.7793], ["Si", "2a", 0.5823, 0, 0.0718], ["Si", "2a", 0.6634, 0, 0.6761], ["Si", "2a", 0.7597, 0, 0.9702], ["Si", "2a", 0.7896, 0, 0.5454], ["Si", "2a", 0.9157, 0, 0.4161], ["Si", "2a", 0.9227, 0, 0.797]], "relaxed_in": "r²SCAN", "starting_structure": "a calculated one from the Materials Project"}, "ground_state": {"method": "r²SCAN", "program": "dft", "energy_above_hull_meV_per_atom": 0, "magnetic_order": "none"}, "notes_on_the_results": {"notes": ["BoltzTraP2 interpolated the bands from 575 irreducible k-points. The sums over the Fermi surface are at 300 K, without spin–orbit coupling. The plasma frequency is Drude's, unscreened. All electrons are taken to have one mean free path λ, which isn't calculated. Correlations that make electrons heavier are left out. The figures below failed a check, so they are only a guide, and aren't given as values.", "The plasma frequency is 0.45 eV at 11° from a, 0.39 along b and 0.34 at 11° from the normal to the ab plane, with a root mean square of 0.39. The root-mean-square velocity is 2.33 × 10⁵ m/s. On their own k-mesh, these sums have 0.015 states per eV and atom at the Fermi level.", "The resistivity times λ is 651 × 10⁻¹⁶ Ω m² at 14° from a, 791 along b and 1100 at 14° from the normal to the ab plane, with a harmonic mean of 807. A product of over 999 isn't given as a value, since it is only rough, and the k-mesh's noise can make it far too low.", "With under 0.02 states per eV and atom at the Fermi level the sums are unsure, since the k-meshes may miss or misjudge such small pockets of carriers.", "The remaining notes are on the crystal's structure and ground state.", "Learned potentials relaxed some other structures of this formula and put them higher, and DFT didn't calculate them, so one may still be lower.", "The ground state's bands, in r²SCAN, touch or overlap only slightly, and that functional can close a real gap."]}, "run_times": {"this_property": ["r²SCAN single point with band energies, 5 runs (22 atoms, 225 k-points): from 32 s (bands at 80 k-points) to 94 s (bands at 575 k-points) on 16 vCPUs (AMD EPYC), summing to 5.0 min.", "BoltzTraP2, band interpolation and Boltzmann transport, 3 runs (22 atoms, 4 bands): from 3 s (80 irreducible k-points) to 3 s (575 irreducible k-points) on 4 vCPUs (AMD EPYC), summing to 9 s.", "Together these used 80 vCPU-minutes."]}}